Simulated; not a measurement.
{"formula": "C6H10Cu4I4N8S2", "space_group": "P-1", "property": "band gap under pressure", "method": {"name": "r²SCAN+rVV10, from cells of slightly less and more volume with the shape and atoms relaxed, at 0 K", "program": "dft", "known_error": "In our tests of r²SCAN on nine mostly stiff crystals without moments, the gap's dE/d ln V was on average 1.0 eV from the measured one and its dE/dP 7 meV per GPa, though a soft crystal's error per GPa can be many times that."}, "notes": ["Its molecules, chains or layers are only weakly bound to one another, so the modulus, and any slope per GPa, is rough.", "The slopes leave out spin–orbit coupling, which can change them.", "The remaining notes are on the crystal's structure and ground state.", "r²SCAN binds monovalent Cu in halides too weakly against divalent Cu and the metal, by 0.3 to 0.5 eV for each Cu atom in our tests against measurement. So it makes the real CuCl, CuBr and CuI unstable, and halides with less Cu too stable.", "r²SCAN+rVV10 puts Cu's and Ag's filled d levels too high, so such a compound's gap is typically 0.6 to 1.1 eV too narrow, and can close."], "caution": "Some of these results are doubtful; see the notes after them.", "structure": {"cell": {"a": 7.854, "b": 8.137, "c": 9.02, "alpha": 111.48, "beta": 98.59, "gamma": 107.79}, "sites": [["Cu", "2i", 0.0302, 0.3476, 0.4561], ["Cu", "2i", 0.3758, 0.5871, 0.526], ["C", "2i", 0.0419, 0.9909, 0.076], ["C", "2i", 0.2677, 0.0414, 0.8169], ["C", "2i", 0.4184, 0.6919, 0.0044], ["N", "2i", 0.2149, 0.8605, 0.7051], ["N", "2i", 0.3738, 0.8284, 0.7012], ["N", "2i", 0.456, 0.1147, 0.8769], ["N", "2i", 0.4803, 0.0189, 0.1975], ["H", "2i", 0.1125, 0.129, 0.1857], ["H", "2i", 0.1425, 0.9238, 0.0563], ["H", "2i", 0.2863, 0.6948, 0.9508], ["H", "2i", 0.3935, 0.5997, 0.0681], ["H", "2i", 0.4816, 0.6399, 0.9067], ["S", "2i", 0.1329, 0.1722, 0.8758], ["I", "2i", 0.1046, 0.5512, 0.2808], ["I", "2i", 0.3134, 0.2676, 0.5488]], "relaxed_in": "r²SCAN+rVV10", "starting_structure": "a measured one from the Crystallography Open Database"}, "values": {"gap_slope_with_pressure_meV_per_GPa": 25.1, "gap_slope_with_log_volume_eV": -0.4, "least_direct_gap_slope_with_log_volume_eV": -0.7, "hydrostatic_bulk_modulus_GPa": 15.8}, "ground_state": {"method": "r²SCAN+rVV10", "program": "dft", "energy_above_hull_meV_per_atom": 287, "band_gap_eV": 1.9, "band_gap_with_spin_orbit_eV": 1.85, "magnetic_order": "none"}, "notes_on_the_results": {"notes": ["With 2% less and more volume (steps of 0.02 in ln V), and the shape and atoms relaxed, the pressure changes by +0.35 and −0.28 GPa, which is a bulk modulus of 15.8 GPa. Each 1% of volume changes a by 0.12%, b by 0.64% and c by 0.33%, and the angles too.", "The r²SCAN+rVV10 gap changes by +8 meV when squeezed and by −8 meV when stretched, so dE/d ln V is −0.40 eV and dE/dP is 25.1 meV per GPa.", "The least direct gap changes by +14 meV when squeezed and by −14 meV when stretched, so its dE/d ln V is −0.70 eV and its dE/dP is 44.4 meV per GPa.", "A slope of under 1 eV in the volume is within the method's error, so even its sign is unsure."]}, "run_times": {"this_property": ["r²SCAN+rVV10 relaxation in a fixed cell, 11 runs (34 atoms, 80 k-points): from 19 s (1 step) to 2.0 min (10 steps) on 16 vCPUs (AMD EPYC), summing to 13 min.", "r²SCAN+rVV10 single point with band energies, 3 runs (34 atoms, 3×3×3 k-mesh, bands at 52 k-points): 15 to 18 s each on 16 vCPUs (AMD EPYC), summing to 51 s.", "Together these used 3.6 vCPU-hours."]}}